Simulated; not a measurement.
{"title": "On CuCl₂(001), one Cu atom takes 1 CH₃CN", "sort": "ligand addition", "process": "A model of a step in thermal atomic layer etching. Materials and reagents are varied systematically, so this pair needn't be a known or workable etch.", "surface": "CuCl₂(001). The reacting atom is one of the top Cu atoms, chosen for its low coordination. It starts with 4 Cl as neighbours, of which no Cl is terminal.", "notation": "Each energy is that of its equation's right side less the left, so it's negative where energy is released. What isn't in square brackets is a gas.", "series": [{"series": "On chlorides, heavier halides and chlorinated surfaces, a metal atom takes 1 CH₃CN", "what_changes": "the surface", "here": "CuCl₂(001)"}, {"series": "On CuCl₂(001), one Cu atom takes 1 of a neutral base", "what_changes": "the ligand", "here": "CH₃CN"}, {"series": "On CuCl₂(001), one Cu atom takes one CH₃CN after another", "what_changes": "their number", "here": 1}], "method": {"slab": "The slab was cut from the crystal, at r²SCAN+rVV10's lattice, as a stoichiometric and nonpolar one whose ending the learned potential PET-MAD chose. Both its sides were relaxed in r²SCAN+rVV10 before its lowest atoms were held. Its ions start in high spin, all parallel. The searches for lower electronic states keep that order, and no Hubbard U is used. For this record DFT relaxed all but the 30 held atoms of the slab's 90 (Cu₃₀Cl₆₀), in a periodic cell of 13.04 by 13.04 Å at 101° (1.67 nm²) that is 27.5 Å high.", "dft": "Plane-wave PAW DFT in our DFT code, with a cutoff of 570 eV (around which the plane waves fade out), the Γ point alone, Gaussian smearing of 0.02 eV and a dipole correction. Each gas is one molecule in a box, at the same cutoff. Structures were converged on r²SCAN+rVV10's own forces, to 0.03 eV/Å unless a doubt says otherwise, by our optimiser, in which a learned potential only chooses the next point. Each energy is then a single point with a search for lower electronic states, magnetic ones included. The values in HSE06-D3(BJ), rev-vdW-DF2 and RPBE are such single points on r²SCAN+rVV10's structures, and not those methods' own minima or saddles. RPBE has no dispersion term, so can put a state that dispersion binds, as it does a large adsorbed molecule, far too high.", "search": "Each changed surface was searched with the potential PET-MAD-S 1.6, learned from r²SCAN without spin, with D3(BJ) added, in 144 to 480 relaxations from random starts, short hot dynamics, ligands placed anew and hops of anions. The lowest forms were then annealed and ranked again by a second learned potential, for further starts. Only forms in which every ligand is whole and bonded to the reacting atom, and no other metal atom has moved by over 1.6 Å, were counted. Those counts include a deeper search, from new starts and with more moves of anions, for the surface without its Cu atom and 2 Cl. The vacancy was also searched without the limit on moves, which gained 0.1 eV at most. Molecules' shapes and spins were searched with the learned potential OrbMol-v2. DFT relaxed the lowest one or few of each, and its own lowest is given. A lower form may exist.", "crystal": "The bulk crystal is CuCl₂ in the space group C2/m, relaxed in r²SCAN+rVV10, with a 7×7×4 mesh of k-points. It starts as a ferromagnet, and its largest moment in μB ends at 0.7 in HSE06-D3(BJ), 0.5 in RPBE, 0.5 in rev-vdW-DF2 and 0.6 in r²SCAN+rVV10."}, "known_errors": ["This sort of step hasn't been checked against measurements on surfaces.", "A search with twice the effort and another seed led DFT to a form of one of the changed surfaces over 0.1 eV lower in 11 of 46 repeated cases (by up to 1.33 eV). Those repeats were made without any deeper search. On halides, slabs with 1.5 to 2.1 times the atoms changed 12 cases' energies by 0.076 eV on average (2.1% of their mean size), and by at most 0.22. VASP, on the same structures and where it found the same total moments, changed 26 cases' energies by 0.035 eV on average (1.3% of their mean size), and by at most 0.18. A finer k-mesh changed 24 cases' energies by 0.007 eV on average (0.2% of their mean size), and by at most 0.08.", "With two or more ligands on the atom, one search alone can miss a far lower form. ", "Molecules and crystals passed our check of the changes between like cases, against measured or tabulated enthalpies, which include the vibrations that these energies lack. r²SCAN+rVV10's mean errors, with their shares of the enthalpies' mean size, were 0.17 eV (5%) for 19 sublimations of halides, 0.10 eV (9%) for 13 gaseous dimers and adducts, 0.31 eV (33%) for 9 gas reactions that each exchange two to four F for Cl (half of it from InF₃ alone) and 0.33 eV (35%) for 4 reactions that form gaseous acetylacetonates. In the first two groups its values mostly lie above the enthalpies. On r²SCAN+rVV10's structures the four shares were 4, 8, 50 and 52% in HSE06-D3(BJ); 11, 10, 39 and 46% in rev-vdW-DF2; 43, 42, 41 and 53% in RPBE; 4, 5, 35 and 24% in ωB97M-V.", "Energies are electronic ones, extrapolated to no smearing, with no zero-point, thermal or entropy terms and no spin–orbit coupling. They hold for this slab and coverage, and the slab's size wasn't varied for this case.", "These are differences between minima. No barrier was calculated, nor any decomposition of the ligands, and each gas is the one written molecule, though some would condense or form larger ones."], "doubts": ["Some of these results are doubtful; see the notes after them."], "values": [{"quantity": "energy to take up the last ligand", "definition": "[the starting surface] + CH₃CN → [the surface with 1 CH₃CN on its Cu atom]", "eV": {"r²SCAN+rVV10": 0.22, "HSE06-D3(BJ)": 0.48, "rev-vdW-DF2": -0.3, "RPBE": 0.31}, "agreement": "The 3 methods with dispersion disagree on the sign, and span 0.78 eV, at least twice the size of r²SCAN+rVV10's value. RPBE, without dispersion, has the same sign as r²SCAN+rVV10."}, {"quantity": "energy for the atom to leave with its ligands", "definition": "[the surface with 1 CH₃CN on its Cu atom] → [the surface without its Cu atom and 2 Cl] + CuCl₂(CH₃CN)", "eV": {"r²SCAN+rVV10": 2.37, "HSE06-D3(BJ)": 2.25, "rev-vdW-DF2": 2.36, "RPBE": 0.43}, "agreement": "The 3 methods with dispersion agree on the sign, and span 0.12 eV, or 5% of r²SCAN+rVV10's value. RPBE, without dispersion, has the same sign as r²SCAN+rVV10."}, {"quantity": "energy for the atom to leave as its plain halide", "definition": "[the starting surface] → [the surface without its Cu atom and 2 Cl] + CuCl₂", "eV": {"r²SCAN+rVV10": 3.57, "HSE06-D3(BJ)": 3.71, "rev-vdW-DF2": 2.79, "RPBE": 1.26}, "agreement": "The 3 methods with dispersion agree on the sign, and span 0.92 eV, or 26% of r²SCAN+rVV10's value. RPBE, without dispersion, has the same sign as r²SCAN+rVV10."}, {"quantity": "energy of the whole removal from this site", "definition": "[the starting surface] + CH₃CN → [the surface without its Cu atom and 2 Cl] + CuCl₂(CH₃CN)", "eV": {"r²SCAN+rVV10": 2.59, "HSE06-D3(BJ)": 2.73, "rev-vdW-DF2": 2.06, "RPBE": 0.74}, "agreement": "The 3 methods with dispersion agree on the sign, and span 0.67 eV, or 26% of r²SCAN+rVV10's value. RPBE, without dispersion, has the same sign as r²SCAN+rVV10."}, {"quantity": "energy of the whole removal from the bulk crystal", "definition": "[one Cu atom's share of the bulk crystal] + CH₃CN → CuCl₂(CH₃CN)", "eV": {"r²SCAN+rVV10": 1.04, "HSE06-D3(BJ)": 1.13, "rev-vdW-DF2": 0.84, "RPBE": 0.01}, "agreement": "The 3 methods with dispersion agree on the sign, and span 0.29 eV, or 28% of r²SCAN+rVV10's value."}], "notes": ["In 4 of the slabs the program warned of a lower magnetic state than the order that is kept.", "In the search for the surface with 1 CH₃CN on its Cu atom, the learned potential met a form 0.28 eV below its own lowest, in which a ligand was no longer bonded to the reacting atom, and which DFT didn't calculate. That form was passed over, so the state may be metastable.", "For the surface with 1 CH₃CN on its Cu atom, a form whose total moment is 24 μB larger lies only 0.19 eV higher in r²SCAN+rVV10. The other methods didn't calculate it.", "With 1 CH₃CN, the Cu atom has moved 2.1 Å from its site, and is already partly removed.", "In RPBE and rev-vdW-DF2 a slab has next to no gap where r²SCAN+rVV10 gives it one, so those values are less sure.", "In r²SCAN+rVV10 the last CH₃CN's uptake costs energy. Only forms that hold it on this Cu atom were counted, so that state may be a forced one, whose energy includes the cost of opening the site, or a lower form was missed. The bonds that tie the atom to the surface fall from 4 to 3.", "HSE06-D3(BJ)'s values are less sure, since the program warned of the surface without its Cu atom and 2 Cl (lower energy magnetic state).", "rev-vdW-DF2's values are less sure, since the program warned of the starting surface, the surface with 1 CH₃CN on its Cu atom, the surface without its Cu atom and 2 Cl and CuCl₂ (lower energy magnetic state, fractionally occupied shell).", "RPBE's values are less sure, since the program warned of the starting surface, the surface with 1 CH₃CN on its Cu atom, the surface without its Cu atom and 2 Cl and CuCl₂ (lower energy magnetic state, changed orbitals)."], "states": {"about": "All of these are r²SCAN+rVV10's, unless a key names another method. An atom's number is its place in the cell, and a bonded neighbour is any atom within about 1.3 times the sum of the covalent radii. Atoms' moments are Hirshfeld's. A slab's gap and edges are those of the whole thin slab at its k-points, surface states and underside included, so they aren't the material's own. Where a molecule has no bound empty level, its LUMO is a state of its box. The dipole is the whole cell's, and is positive where its positive end is on top. Numbers differ from state to state. Positions are those of the reacting atom, its ligands and their bonded neighbours, or of the atoms around a vacancy, with the vacuum along +z.", "each": [{"state": "the starting surface", "formula": "Cu₃₀Cl₆₀", "bonded_neighbours_Å": {"Cu22": "Cl46 2.28, Cl54 2.28, Cl73 2.28, Cl81 2.28"}, "bonds_that_tie_it_to_the_surface_Å": {"Cu22": [2.28, 2.28, 2.28, 2.28]}, "bader_charges_e": {"Cu22": 1.01}, "moments_muB": {"cell": 30.0, "Cu22": 0.58, "sizes on the other Cu": "0.58 to 0.58"}, "gap_eV": {"r²SCAN+rVV10": 0.87, "HSE06-D3(BJ)": 2.53}, "band_edges_from_the_vacuum_eV": {"r²SCAN+rVV10": {"highest_filled": -7.12, "lowest_empty": -6.25}, "HSE06-D3(BJ)": {"highest_filled": -7.99, "lowest_empty": -5.46}}, "dipole_e_Å": 0.0, "positions_Å": "Cu22 5.84 7.99 13.11; Cl46 7.50 8.77 11.75; Cl54 5.40 6.21 11.75; Cl73 6.27 9.77 14.47; Cl81 4.18 7.21 14.47"}, {"state": "the surface with 1 CH₃CN on its Cu atom", "formula": "Cu₃₀C₂H₃NCl₆₀", "other_starts_relaxed_by_dft_lie_higher_by_eV": [0.19, 0.21], "bonded_neighbours_Å": {"Cu22": "N91 1.95, Cl81 2.22, Cl73 2.24, Cl55 2.32"}, "bonds_that_tie_it_to_the_surface_Å": {"Cu22": [2.22, 2.24, 2.32]}, "ligands'_bonds_to_metal_atoms_Å": ["CH₃CN: N91–Cu22 1.95"], "rise_from_its_starting_place_Å": 2.0, "bader_charges_e": {"Cu22": 1.01, "N91": -1.35, "sum over the ligands": 0.09}, "moments_muB": {"cell": 6.0, "Cu22": 0.45, "sizes on the other Cu": "0.51 to 0.59"}, "gap_eV": {"r²SCAN+rVV10": 0.24, "HSE06-D3(BJ)": 1.43}, "band_edges_from_the_vacuum_eV": {"r²SCAN+rVV10": {"highest_filled": -5.83, "lowest_empty": -5.59}, "HSE06-D3(BJ)": {"highest_filled": -6.5, "lowest_empty": -5.07}}, "dipole_e_Å": 1.19, "positions_Å": "Cu22 6.36 7.83 15.11; Cl55 7.89 6.21 14.47; Cl73 6.24 9.99 14.57; Cl81 4.32 7.11 14.59; N91 7.46 8.21 16.67; C92 8.39 8.62 17.21; C93 9.57 9.15 17.85; H94 9.45 9.12 18.94; H95 10.43 8.55 17.55; H96 9.72 10.18 17.53"}, {"state": "CH₃CN", "formula": "C₂H₃N", "bader_charges_e": {"N1": -1.26}}, {"state": "the surface without its Cu atom and 2 Cl", "formula": "Cu₂₉Cl₅₈", "other_starts_relaxed_by_dft_lie_higher_by_eV": [0.18, 0.59], "bonded_neighbours_Å": {"Cl53": "Cu24 2.13, Cu10 2.65", "Cl45": "Cu18 2.13, Cu6 2.65", "Cu24": "Cl53 2.13, Cl84 2.23, Cl61 2.26, Cl81 2.55", "Cu18": "Cl45 2.13, Cl69 2.23, Cl39 2.26, Cl70 2.55", "Cu10": "Cl54 2.27, Cl51 2.28, Cl62 2.29, Cl59 2.32, Cl53 2.65", "Cu6": "Cl54 2.27, Cl51 2.28, Cl46 2.29, Cl43 2.32, Cl45 2.65"}, "moments_muB": {"cell": 29.0, "sizes on the other Cu": "0.57 to 0.59"}, "gap_eV": {"r²SCAN+rVV10": 0.5, "HSE06-D3(BJ)": 2.05}, "dipole_e_Å": 0.07, "positions_Å": "Cu6 9.26 7.32 13.03; Cu10 7.19 4.78 13.03; Cu18 7.91 10.75 12.78; Cu24 3.55 5.42 12.78; Cl45 7.45 8.87 11.88; Cl53 5.30 6.25 11.88"}, {"state": "CuCl₂(CH₃CN)", "formula": "CuC₂H₃NCl₂", "bonded_neighbours_Å": {"Cu1": "N4 1.88, Cl3 2.11, Cl2 2.11"}, "bader_charges_e": {"Cu1": 1.02, "Cl2": -0.56, "Cl3": -0.56, "N4": -1.33}, "moments_muB": {"molecule": 1.0, "Cu1": 0.61, "Cl2": 0.16, "Cl3": 0.16}, "homo_lumo_gap_eV": {"r²SCAN+rVV10": 1.12, "HSE06-D3(BJ)": 2.84}, "positions_Å": "Cu1 6.99 7.53 8.12; Cl2 6.82 8.07 6.09; Cl3 6.81 6.00 9.55; N4 7.54 9.08 9.04; C5 7.88 10.02 9.59; C6 8.30 11.21 10.29; H7 7.50 11.56 10.93; H8 9.18 10.99 10.89; H9 8.55 11.99 9.57"}, {"state": "CuCl₂", "formula": "CuCl₂", "bonded_neighbours_Å": {"Cu1": "Cl2 2.03, Cl3 2.03"}, "bader_charges_e": {"Cu1": 0.87, "Cl3": -0.43}, "moments_muB": {"molecule": 1.0, "Cu1": 0.49, "Cl2": 0.26, "Cl3": 0.26}}]}, "notes_on_the_results": {"doubts": ["In the surface with 1 CH₃CN on its Cu atom the moments of atoms far from the site differ from the starting surface's, and its energy includes that change."]}, "run_times": ["r²SCAN+rVV10 relaxation in our DFT code, with the learned potential PET-MAD choosing the steps, 13 runs (87 to 96 atoms): 189 to 583 s each on 16 vCPUs (AMD EPYC, Intel Xeon).", "r²SCAN+rVV10 single point in our DFT code, with a search for lower electronic states, 13 runs (87 to 96 atoms): 120 to 882 s each on 16 vCPUs (AMD EPYC, AMD EPYC 9755, Intel Xeon).", "search for low forms with the learned potential PET-MAD and D3(BJ), 5 runs (87 to 96 atoms): 890 to 1,837 s each on 16 vCPUs (AMD EPYC, Intel Xeon).", "search for low forms with the learned potential PET-MAD and D3(BJ) (90 atoms): 885 s on 32 vCPUs (Intel Xeon).", "rev-vdW-DF2 single point in our DFT code, with a search for lower electronic states, 4 runs (87 to 96 atoms): 92 to 192 s each on 16 vCPUs (AMD EPYC).", "RPBE single point in our DFT code, with a search for lower electronic states, 4 runs (87 to 96 atoms): 75 to 300 s each on 16 vCPUs (AMD EPYC, Intel Xeon).", "HSE06-D3(BJ) single point in our DFT code, with a search for lower electronic states, 3 runs (87 to 90 atoms): 19 to 24 s each on one H200.", "anneals by molecular dynamics, and relaxations with a learned potential, and not DFT, 3 runs (87 to 96 atoms): 73 to 106 s each on one shared H100.", "HSE06-D3(BJ) single point in our DFT code, with a search for lower electronic states (96 atoms): 477 s on 16 vCPUs (AMD EPYC).", "search for a molecule's low forms with the learned potential OrbMol-v2, 3 runs (3 to 9 atoms): 11 to 20 s each on 8 vCPUs (AMD EPYC, Intel Xeon).", "r²SCAN+rVV10 relaxation of a molecule in our DFT code, with the learned potential OrbMol-v2 choosing the steps, 3 runs (3 to 9 atoms): 18 to 136 s each on 16 vCPUs (AMD EPYC).", "r²SCAN+rVV10 single point of a molecule in our DFT code, with a search for lower electronic states, 2 runs (3 to 6 atoms): 62 to 78 s each on 8 vCPUs (AMD EPYC, Intel Xeon).", "rev-vdW-DF2 single point of a molecule in our DFT code, with a search for lower electronic states, 2 runs (3 to 6 atoms): 24 to 66 s each on 8 vCPUs (AMD EPYC).", "RPBE single point of a molecule in our DFT code, with a search for lower electronic states, 2 runs (3 to 6 atoms): 12 to 74 s each on 8 vCPUs (AMD EPYC).", "HSE06-D3(BJ) single point of a molecule in our DFT code, with a search for lower electronic states (6 atoms): 26 s on 8 vCPUs (AMD EPYC).", "a run of our DFT code that needed more memory (6 atoms): 226 s on 8 vCPUs (Intel Xeon).", "ωB97M-V single point of a molecule in our DFT code, with a search for lower electronic states, 2 runs (6 to 9 atoms): 77 to 255 s each on 16 vCPUs (AMD EPYC, Intel Xeon).", "r²SCAN+rVV10 single point of a molecule in our DFT code, with a search for lower electronic states (9 atoms): 261 s on 16 vCPUs (Intel Xeon).", "rev-vdW-DF2 single point of a molecule in our DFT code, with a search for lower electronic states (9 atoms): 64 s on 16 vCPUs (Intel Xeon).", "RPBE single point of a molecule in our DFT code, with a search for lower electronic states (9 atoms): 53 s on 16 vCPUs (Intel Xeon 6975P-C).", "HSE06-D3(BJ) single point of a molecule in our DFT code, with a search for lower electronic states (9 atoms): 83 s on 16 vCPUs (Intel Xeon).", "HSE06-D3(BJ) single point of a molecule in our DFT code, with a search for lower electronic states (3 atoms): 17 s on one H200.", "ωB97M-V single point of a molecule in our DFT code, with a search for lower electronic states (3 atoms): 19 s on one H200.", "r²SCAN+rVV10 single point of the bulk crystal in our DFT code, with a search for lower electronic states (3 atoms): 8 s on 16 vCPUs (AMD EPYC).", "rev-vdW-DF2 single point of the bulk crystal in our DFT code, with a search for lower electronic states (3 atoms): 7 s on 16 vCPUs (AMD EPYC).", "RPBE single point of the bulk crystal in our DFT code, with a search for lower electronic states (3 atoms): 7 s on 16 vCPUs (AMD EPYC).", "HSE06-D3(BJ) single point of the bulk crystal in our DFT code, with a search for lower electronic states (3 atoms): 12 s on one H100."]}